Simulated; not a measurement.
{"formula": "C14H16CuN2O6", "space_group": "P2_1/c", "property": "refractive index and optical absorption", "method": {"name": "r²SCAN+rVV10 by independent particles, moved to HSE06's gap, without excitons, local fields, phonons or spin–orbit coupling", "program": "dft", "known_error": "We have no test on magnets, and in our tests on 54 other crystals with direct gaps over 1.2 eV, it missed the refractive index measured below the gap by 3% on average."}, "notes": ["The onsets share the error of HSE06's gap. In our tests on nine magnetic oxides of copper, HSE06's gap was always wider than the measured one, by 1.4 eV on average.", "Coordinates of k are in the reciprocal axes of the conventional cell.", "The remaining notes are on the crystal's structure and ground state.", "r²SCAN binds monovalent Cu in oxides too weakly against divalent Cu and the metal, by about 0.1 eV for each Cu atom in our test against measurement. So it makes Cu₂O unstable against CuO and Cu, though the real one is stable.", "Without a U, the gap in r²SCAN+rVV10 of a compound with moments on an open d shell can be several times too narrow.", "r²SCAN+rVV10 can choose the wrong magnetic order, or give one to a crystal that really has none."], "caution": "Some of these results are doubtful; see the notes after them.", "values": {"refractive_index_at_long_wavelengths": 1.67, "electronic_permittivity": 2.77, "refractive_index_at_589_nm": 1.69, "refractive_index_at_589_nm_by_polarisation": {"along b": 1.61, "at 25° from a": 1.7, "at 62° from c": 1.76}, "birefringence_at_long_wavelengths": 0.14, "birefringence_at_589_nm": 0.149, "abbe_number": 43, "onset_of_direct_absorption_at_1_per_μm_eV": 5.25, "onset_above_band_gap_eV": 1.07, "onset_of_direct_absorption_at_10_per_μm_eV": 5.84, "direct_absorption_at_589_nm_per_μm": 0, "efficiency_of_an_ideal_solar_cell_0.5_μm_thick_by_direct_absorption_percent": 0.0}, "structure": {"cell": {"a": 9, "b": 8.404, "c": 11.555, "beta": 126.73}, "sites": [["N", "4e", 0.2471, 0.0674, 0.0545], ["H", "4e", 0.0258, 0.1454, 0.2073], ["H", "4e", 0.1046, 0.5134, 0.8021], ["H", "4e", 0.1287, 0.1755, 0.8581], ["H", "4e", 0.158, 0.0288, 0.6367], ["H", "4e", 0.2901, 0.0431, 0.5697], ["H", "4e", 0.279, 0.7057, 0.3404], ["H", "4e", 0.3847, 0.5335, 0.7561], ["H", "4e", 0.4281, 0.2287, 0.4173], ["Cu", "2a", 0, 0, 0], ["C", "4e", 0.1463, 0.6787, 0.0266], ["C", "4e", 0.2535, 0.5356, 0.1242], ["C", "4e", 0.2584, 0.1508, 0.9616], ["C", "4e", 0.403, 0.0333, 0.1853], ["C", "4e", 0.4119, 0.6668, 0.3693], ["C", "4e", 0.4226, 0.5803, 0.2713], ["C", "4e", 0.4267, 0.2031, -0.0038], ["O", "4e", 0.1068, 0.6812, 0.9024], ["O", "4e", 0.1162, 0.0597, 0.2422], ["O", "4e", 0.1023, 0.7165, 0.5795]], "relaxed_in": "r²SCAN+rVV10", "starting_structure": "a measured one from the Crystallography Open Database"}, "ground_state": {"method": "r²SCAN+rVV10", "program": "dft", "energy_above_hull_meV_per_atom": 173, "magnetic_order": "antiferromagnetic", "kind_of_order_is_decided_in_this_method": false}, "notes_on_the_results": {"notes": ["Every transition is moved up by 2.48 eV, which makes the least direct gap 4.22 eV, as in HSE06. The band gap in HSE06 is 4.18 eV, and without phonons nothing is absorbed between the two.", "The transition across r²SCAN+rVV10's least direct gap, at the zone-boundary point k = (0, 0, 0.5), is forbidden or nearly so: its Kane energy 2|p|²/m is under 0.01 eV. The first transition at that point whose mean Kane energy is 1 eV or more lies 2.30 eV higher.", "Direct absorption that is under 1 per μm, but can still matter in a thick piece, begins at the least direct gap of 4.22 eV.", "Some polarisation reaches 1 per μm at 4.42 eV, but from 4.45 to 5.24 eV none does, and only at 5.46 eV do they all. The first polarisation lies perpendicular to the bc plane and the last at 13° from c, 76° apart. In between, the strongest absorption falls back to 0.00 per μm, at 4.60 eV.", "Up to 11 eV, the mean ε₂, smoothed by 0.1 eV, has peaks of 0.80 at 5.9 eV, 1.9 at 6.6 eV and 3.9 at 7.5 eV.", "The shift exceeds the gap that it corrects, so the strength of the absorption near the edge is uncertain. Where that absorption is strong, the index is uncertain too, even at long wavelengths. In a magnet one shift for all transitions is crude, and those within an ion's own shell, which colour many such crystals, are missing. Local fields would lower the index and the absorption most for light polarised perpendicular to its layers. In our tests on four layered semiconductors, that index less the one within the layers was 0.2 to 0.6 too high, so a large birefringence may be half the real one, and a small one many times too small or of the wrong sign.", "A weaker band lies below the main absorption, and the onset at 1 per μm may be either's.", "The remaining notes are on the crystal's structure and ground state.", "The magnetic order is undecided, since the lowest states are too close to rank with confidence. The spins lie 7.1 Å or more apart and hardly couple, so they would be paramagnetic at all but the lowest temperatures."]}, "run_times": {"this_property": ["HSE06 single point with band energies (78 atoms, 12 k-points, bands at 6 k-points, spin-polarised): 73 s on 32 vCPUs (AMD EPYC).", "r²SCAN+rVV10 single point with independent-particle optics (78 atoms, 60 k-points, 30-point k-mesh for the optics, 314 bands, k·p interpolation between the k-points, spin-polarised): 2.6 min on 16 vCPUs (AMD EPYC).", "r²SCAN+rVV10 single point with independent-particle optics (78 atoms, 60 k-points, 1 k-point for the optics, 99 empty bands, spin-polarised): 3.2 min on 16 vCPUs (AMD EPYC).", "Together these used 2.2 vCPU-hours."]}}